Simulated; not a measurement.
{"formula": "CuP4N7", "space_group": "Pmn2_1", "property": "spin–orbit splittings at the band edges", "method": {"name": "r²SCAN with spin–orbit coupling", "program": "dft", "known_error": "In our tests on 11 semiconductors with no atom heavier than tellurium, r²SCAN's split-off energies were typically 5% under the measured ones (in Carrier and Wei, arXiv:cond-mat/0403409), while its gaps are usually too narrow, and its spin splittings have had only one test against measurement (Sakano et al., arXiv:1205.3005)."}, "notes": ["The bands, and so the gap, were made self-consistent with spin–orbit coupling, with no atom moved.", "Coordinates of k are in the reciprocal axes of the conventional cell.", "The remaining notes are on the crystal's structure and ground state.", "The gap in r²SCAN is typically 20 to 30% too narrow, by our tests."], "structure": {"cell": {"a": 12.076, "b": 4.962, "c": 4.647}, "sites": [["Cu", "2a", 0, 0.1624, 0], ["P", "4b", 0.1197, 0.6686, 0.0815], ["P", "4b", 0.2491, 0.8242, 0.553], ["N", "2a", 0, 0.7665, 0.9732], ["N", "4b", 0.1384, 0.7311, 0.4125], ["N", "4b", 0.1413, 0.3553, 1.0002], ["N", "4b", 0.2179, 0.8693, 0.9096]], "relaxed_in": "r²SCAN", "starting_structure": "a calculated one from the Alexandria database"}, "values": {"r²SCAN_gap_without_the_coupling_eV": 3.18, "r²SCAN_gap_with_the_coupling_eV": 3.17, "valence_top_at": "zone-boundary point k = (0, 0.5, 0)", "conduction_bottom_at": "near k = (0, 0.4, 0.31)", "valence_spin_splitting_meV": 0, "valence_spin_splitting_coefficient_α_eV_Å": "under 0.05", "conduction_spin_splitting_meV": 4}, "ground_state": {"method": "r²SCAN", "program": "dft", "energy_above_hull_meV_per_atom": 22, "magnetic_order": "none"}, "notes_on_the_results": {"notes": ["Without the coupling, neither edge is a threefold level that lies clear of the other bands, so no split-off energy is given.", "Spins at the valence edge: the band's two branches lie within 1 meV of each other. Near the zone-boundary point k = (0, 0.5, 0) they have no splitting that is linear in k, or one with a coefficient under 0.05 eV Å. The fit gives about 0.014, which is too small to be resolved here.", "Spins at the conduction edge: the band's two branches lie 3.9 meV apart. The edge is a valley away from the k-points at which time reversal makes them meet, so it has no linear coefficient."]}, "run_times": {"this_property": ["r²SCAN+SOC single point with band energies (24 atoms, 32 k-points, with a search for the band edges over many further k-points): 83 s on 16 vCPUs (AMD EPYC)."]}}